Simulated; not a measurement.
{"formula": "TlSrTbBr6", "space_group": "P-31c", "property": "effective masses", "method": {"name": "r²SCAN+rVV10 without spin–orbit coupling or phonons, as the bare bands' conductivity masses, averaged over each edge's carriers at 300 K", "program": "Our DFT code and BoltzTraP2 26.3.1", "known_error": "Without spin–orbit coupling, masses in compounds of Tl, Pb, Bi, Po or At can be far off, and in our tests on two lead chalcogenides were about four times the measured ones or more."}, "notes": ["A carrier's mass is the harmonic mean over directions.", "The distance to the next band is the least at one k-point, among the states within 0.1 eV of the edge.", "Spin–orbit coupling on its heavy atoms can change the masses markedly.", "Real 4f levels, which are left out, can lie within the gap, and then take the place of a band edge.", "The remaining notes are on the crystal's structure and ground state.", "Tb is calculated as trivalent, with its 4f electrons held in the core, so their moment and levels are left out. Its PAW file is pslibrary's, regenerated with an added f projector that was set by agreement with VASP.", "The gap in r²SCAN+rVV10 is usually too narrow, but the 4f levels that are left out, above all Pr's and Tb's, can really lie inside a wide gap, and make the real one narrower still.", "With spin–orbit coupling a gap in r²SCAN+rVV10 is usually too narrow, so it needn't be nearer the real one than the gap without.", "The ground state's values with spin–orbit coupling are our DFT code's without it, plus the changes that VASP finds in r²SCAN, since our DFT code can't add it with our PAW files that hold 4f electrons in the core."], "caution": "The crystal's structure or ground state is in some doubt; see the notes after the results.", "structure": {"cell": {"a": 7.616, "c": 13.36}, "sites": [["Tl", "2b", 0, 0, 0], ["Sr", "2c", "1/3", "2/3", 0.25], ["Tb", "2d", "2/3", "1/3", 0.25], ["Br", "12i", 0.0227, 0.3782, 0.628]], "relaxed_in": "r²SCAN+rVV10", "starting_structure": "a calculated one from the Alexandria database"}, "values": {"electron_mass_mₑ": 1.3, "electron_masses_by_direction_mₑ": {"in the ab plane": 1.5, "along c": 1.1}, "electron_density_of_states_mass_mₑ": 2.7, "effective_density_of_conduction_states_at_300_K_per_cm3": 1.1e+20, "conduction_bottom_at": "M", "distance_to_the_next_conduction_band_eV": 0.04, "hole_mass_mₑ": 0.79, "hole_masses_by_direction_mₑ": {"in the ab plane": 0.77, "along c": 0.86}, "hole_density_of_states_mass_mₑ": 0.76, "effective_density_of_valence_states_at_300_K_per_cm3": 1.7e+19, "valence_top_at": "Γ", "distance_to_the_next_valence_band_eV": 0.38}, "ground_state": {"method": "r²SCAN+rVV10", "program": "our DFT code", "energy_above_hull_meV_per_atom": 39, "magnetic_order_without_4f_moments": "none"}, "notes_on_the_results": {"notes": ["The remaining notes are on the crystal's structure and ground state.", "The ground state's band edges weren't searched for again with spin–orbit coupling, so its gap with that may be too wide."]}, "run_times": {"this_property": ["Our DFT code, r²SCAN+rVV10 single point with band energies, 6 runs (18 atoms, 18 k-points): from 8 s (bands at 12 k-points) to 73 s (bands at 320 k-points) on 16 vCPUs (Intel Xeon), summing to 4.4 min.", "BoltzTraP2, band interpolation and Boltzmann transport (18 atoms, 8 bands, 392 irreducible k-points): 6 s on 4 vCPUs (Intel Xeon).", "Together these used 71 vCPU-minutes."]}}